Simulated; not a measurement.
{"film": "amorphous In–Ga–Zn oxide (In:Ga:Zn = 3:1:2)", "defect": "one added H", "method": "Plane-wave PAW DFT in VASP 6.6.1, with the potentials In_d, Ga_d_GW, Zn, O and H, at 450 eV, in a periodic amorphous cell of about 72 metal atoms, made self-consistent at the one k-point (¼, ¼, ¼). Each run begins with a rough one in PBEsol, which in a charged cell gives a BRMIX warning, as it starts from neutral atoms. Every run is a single point at a structure that r²SCAN relaxed in our DFT code, in a cell that a learned potential had quenched. A defect's structure is a minimum from a search about one site. It needn't be the lowest there, nor its charge the stable one. The cell has one defect for about 100 O, and a uniform background cancels any charge. Its O are matched to the perfect film's by the least movement, which also names any vacant site, and a distance from the defect is from the nearest of that site and its H. The O K edge is the absorption of X-rays by one O's 1s electron, in the dipole approximation, as the mean of three polarisations. The cell is made self-consistent, without spin, with a whole 1s electron or half of one taken from that O and from the cell, in the meta-GGA r²SCAN or LAK. With that density held, the empty levels are found at four special k-points. A line's energy is its level, plus the cost in total energy of the whole hole in the same functional, plus one constant for each method, which puts crystalline ZnO's highest peak at 537.6 eV, the median of seven published spectra, which span 1.1 eV. Lines are Gaussians, 1 eV wide at half height, and there are no vibrations or excitations of a second electron. Everything is for 528 to 548 eV. The edge is where the cross-section first reaches 0.25 Mb, the mean energy is weighted by it, and a peak is a maximum that stands out by 3% of the highest. An initial-state shift is the depth of r²SCAN's 1s level with no hole, less the mean in the perfect cell. For that, the levels of the half of the atoms that lie furthest from the defect are aligned with the perfect cell's. The O is the hydroxyl's, or at a vacancy the one within 4 Å whose level the vacancy changes most, up or down. It's compared with the O at the same site of the perfect film. A film's spectrum would be the mean over all its O. The initial-state shifts aren't corrected for the charged defect's periodic images or background. In, Ga and Zn count as bonded to O within 2.65, 2.35 and 2.5 Å, and to H within 2.45, 2.2 and 2.25, and H to O within 1.3.", "film's_making": "The film is modelled by 7 cubic, periodic and stoichiometric cells of 168 atoms, with no surface and no hydrogen of their own. A learned potential cooled each from a melt, at 10 K/ps from 1,900 to 700 K, at no pressure. 1 more of this film's cells was dropped for beginning to crystallise. r²SCAN relaxed the cells to zero pressure, though a cube keeps a shear stress of about 1 GPa, and aged them: it put a vacancy (neutral, and +2) or a proton at each O, or a hydride beside each metal atom, relaxed, undid that and relaxed again, and kept any form that was over 0.04 eV lower with no O–O or metal–metal bond. A wider search can still find lower ones. A sputtered or ALD film isn't made so, and its structure may differ.", "known_errors": "At three sites in r²SCAN with a whole hole, a 3×3×3 mesh in place of the four k-points changed the cross-section by 1% on average, and moved the edge and peaks by at most 0.1 eV, though a faint peak can come or go. No larger cell was tried, and no second code has repeated a spectrum.", "lab_check": "Six measured peaks of crystalline β-Ga₂O₃, In₂O₃ and Mg(OH)₂ were compared with our nearest ones. On the scale that we had fixed beforehand, from the highest peaks of ZnO and MgO, r²SCAN's with a whole hole were 1.0 eV off on average, or 30% of the peaks' spacing, which misses our bar of 15%. That matched different peaks of MgO, so after seeing the spectra we set the scale here on ZnO alone. On it the miss is 0.5 eV (15%) with a whole hole in either functional, which is no fresh test. Half a hole does as well on the oxides, but gives no separate first peak in the hydroxide. The heights weren't checked, and we found no measured spectrum of a film like these or of a defect.", "series": "O K edges: added H atoms in amorphous In–Ga–Zn oxide (In:Ga:Zn = 3:1:2)", "cell": {"name": "cell 6, site 99", "atoms_with_no_defect": "In36 Ga12 Zn24 O96", "side_Å": 12.86, "film's_density_g/cm³": 6.19}, "charge": "+1", "hydrogen_is": "a hydroxyl", "atoms_within_4_Å_of_the_defect_or_described_below,_by_their_numbers_in_this_cell,_xyz_in_Å": "H 168: 0.00 0.00 0.00; O 129: 0.75 -0.01 -0.62; O 122: -1.92 -0.38 0.18; O 113: 0.15 1.30 1.91; In 13: 1.92 1.17 0.76; In 7: -1.62 -0.01 -1.81; Ga 36: -1.21 -1.83 1.05; Zn 49: 0.86 -1.89 -1.50; O 163: 0.44 -2.51 0.52; O 167: -0.39 1.56 -2.65; Zn 52: 0.56 -0.09 3.17; O 117: -0.97 -2.07 -2.28; O 151: 2.26 -0.59 2.25; O 98: -1.15 -1.27 2.85; In 24: -1.32 2.69 1.68; Zn 70: 0.33 3.14 -1.65; O 128: 1.73 3.11 -0.26; O 99: 2.21 -0.83 -2.79; O 116: -1.25 3.43 -0.29; In 2: 2.42 -2.48 1.44; O 93: -3.23 1.41 -1.57; O 126: 3.65 1.19 -0.51; Zn 51: 3.59 -0.47 -1.44; O 165: -3.19 1.44 1.75; Zn 69: -2.53 0.13 3.00; O 124: -2.48 -3.07 0.58", "O": "atom 129", "is": "a hydroxyl's O", "neighbours_(and_how_many_O_each_metal_has)": "Zn at 2.08 Å (5 O), In at 2.16 Å (6 O); H at 0.976 Å", "from_the_defect_Å": 0.98, "in_the_perfect_film": "Zn at 1.96 Å (5 O), In at 2.10 Å (6 O), In at 2.22 Å (6 O)", "moved_from_there_Å": 0.25, "initial-state_shift_in_r²SCAN_eV": 0.34, "of_which_the_change_from_the_perfect_film_eV": 1.26, "absorption_in_the_perfect_film": {"cross-section_in_Mb_at_every_0.5_eV_from_528_eV": {"r²SCAN, whole hole": "0.00 0.00 0.00 0.01 0.04 0.11 0.25 0.45 0.71 0.83 0.80 0.85 0.81 0.69 0.57 0.49 0.48 0.49 0.52 0.58 0.58 0.53 0.49 0.48 0.50 0.56 0.65 0.69 0.67 0.59 0.50 0.42 0.36 0.34 0.34 0.33 0.32 0.33 0.36 0.39 0.38", "r²SCAN, half a hole": "0.00 0.00 0.02 0.05 0.10 0.19 0.30 0.48 0.70 0.82 0.93 0.96 0.91 0.84 0.69 0.60 0.57 0.57 0.64 0.70 0.66 0.61 0.59 0.59 0.61 0.68 0.74 0.78 0.80 0.72 0.61 0.51 0.44 0.42 0.40 0.38 0.37 0.41 0.44 0.44 0.41", "LAK, whole hole": "0.00 0.00 0.00 0.01 0.05 0.12 0.26 0.46 0.71 0.82 0.79 0.84 0.81 0.67 0.55 0.47 0.46 0.47 0.49 0.55 0.56 0.52 0.47 0.47 0.48 0.54 0.63 0.68 0.66 0.58 0.50 0.42 0.36 0.35 0.34 0.33 0.32 0.32 0.36 0.38 0.37"}, "peaks_in_eV_(and_Mb)": {"r²SCAN, whole hole": "533.6 (0.85), 537.7 (0.59), 541.6 (0.69)", "r²SCAN, half a hole": "533.4 (0.96), 537.5 (0.70), 541.8 (0.80), 547.2 (0.45)", "LAK, whole hole": "532.4 (0.82), 533.6 (0.85), 537.8 (0.56), 541.6 (0.69)"}, "edge_eV": {"r²SCAN, whole hole": 531.0, "r²SCAN, half a hole": 530.78, "LAK, whole hole": 530.98}, "mean_energy_eV": {"r²SCAN, whole hole": 538.45, "r²SCAN, half a hole": 538.51, "LAK, whole hole": 538.45}}, "absorption_with_the_defect": {"cross-section_in_Mb_at_every_0.5_eV_from_528_eV": {"r²SCAN, whole hole": "0.00 0.00 0.00 0.00 0.00 0.00 0.00 0.01 0.03 0.09 0.22 0.40 0.61 0.77 0.98 1.29 1.30 1.09 0.92 0.83 0.76 0.67 0.66 0.71 0.79 0.80 0.65 0.56 0.53 0.55 0.56 0.51 0.44 0.39 0.35 0.30 0.28 0.29 0.30 0.31 0.31", "r²SCAN, half a hole": "0.00 0.00 0.00 0.00 0.00 0.00 0.01 0.03 0.06 0.13 0.21 0.34 0.49 0.59 0.74 0.90 0.97 0.98 0.98 0.98 0.86 0.75 0.77 0.81 0.99 1.09 1.06 0.92 0.79 0.78 0.73 0.64 0.54 0.47 0.42 0.38 0.37 0.37 0.36 0.35 0.35", "LAK, whole hole": "0.00 0.00 0.00 0.00 0.00 0.00 0.00 0.01 0.03 0.08 0.19 0.36 0.56 0.77 0.97 1.32 1.37 1.11 0.92 0.81 0.74 0.66 0.62 0.66 0.72 0.78 0.66 0.55 0.52 0.53 0.56 0.54 0.47 0.40 0.36 0.31 0.28 0.29 0.30 0.30 0.31"}, "peaks_in_eV_(and_Mb)": {"r²SCAN, whole hole": "535.7 (1.34), 540.3 (0.82)", "r²SCAN, half a hole": "537.2 (0.99), 540.6 (1.09)", "LAK, whole hole": "535.8 (1.41), 540.4 (0.78), 543.1 (0.56)"}, "edge_eV": {"r²SCAN, whole hole": 533.09, "r²SCAN, half a hole": 533.19, "LAK, whole hole": 533.2}, "mean_energy_eV": {"r²SCAN, whole hole": 539.11, "r²SCAN, half a hole": 539.74, "LAK, whole hole": 539.14}}, "change_from_the_perfect_film_eV": {"edge": {"r²SCAN, whole hole": 2.09, "r²SCAN, half a hole": 2.4, "LAK, whole hole": 2.22}, "mean energy": {"r²SCAN, whole hole": 0.65, "r²SCAN, half a hole": 1.23, "LAK, whole hole": 0.69}}, "run_times": ["r²SCAN ground state, with core levels and field gradients, in VASP, 2 runs (168 to 169 atoms): 399 to 914 s each on 16 vCPUs (Intel Xeon).", "r²SCAN single point with a core hole, and its absorption at that density, in VASP, 2 runs (168 to 169 atoms): 2,008 to 2,604 s each on 16 vCPUs (AMD EPYC).", "r²SCAN single point with half a core hole, and its absorption at that density, in VASP, 2 runs (168 to 169 atoms): 1,580 to 1,850 s each on 16 vCPUs (AMD EPYC).", "LAK single point with a core hole, and its absorption at that density, in VASP, 2 runs (168 to 169 atoms): 2,169 to 2,641 s each on 16 vCPUs (Intel Xeon).", "LAK ground state, with core levels and field gradients, in VASP, 2 runs (168 to 169 atoms): 551 to 972 s each on 16 vCPUs (AMD EPYC)."]}